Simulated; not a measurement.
{"formula": "CeNi", "space_group": "Cmcm", "property": "optical response and colour of a metal", "method": {"name": "r²SCAN", "program": "dft", "known_error": "In our tests on 21 metals, its reflectance near 633 nm missed the measured one by 4 percentage points in the median, but by 19 to 28 in copper, TiN and AuAl₂, and in an earlier test by 38 in VN."}, "notes": ["The spectrum is that of independent particles, without local fields or spin–orbit coupling. The free electrons' damping isn't calculated, but taken as 0.1 eV. The transitions between bands are smeared by 0.1 eV, and their lifetimes, which would smooth peaks and dips, are left out.", "A reflectance is a flat surface's at normal incidence, and the colour is that of its mirror reflection in daylight. They and ε are means over polarisations. The film is free-standing and has that mean ε, and the sunlight is AM1.5G. The sphere is far smaller than the wavelength, and a value for a range is a mean over photon energy. The dip is the lowest clear local minimum from 390 to 750 nm, and its place is only rough.", "These are the figures of the magnetic order that is given, and can change much with that order. The plasma energy and colour can be far off if the moments are false. Correlation, which makes the electrons of a narrow f band heavier, is left out, so the real plasma energies are probably lower. r²SCAN misplaces the f levels of Ce, so the transitions from or to them are unreliable.", "The lowest plasmon is taken as the first energy at which ε₁ rises through zero with an ε₂ under 2, or under 5 if that zero is sharp. The strongest peak of energy loss can lie far higher. Over 8 eV ε₁ often grazes zero, so the plasmon can be many eV wide, and another zero could have counted. Its energy hasn't been tested against measurement.", "The remaining notes are on the crystal's structure and ground state.", "A real form can lie above another if it is made at high pressure or temperature. DFT can also misrank two forms, as r²SCAN puts rutile above anatase, and hcp Co above bcc.", "r²SCAN leaves the 4f electron of trivalent Ce at the Fermi level, which can make an insulator a metal. A partly filled 4f shell has several states in r²SCAN, and a calculation can end in one that is up to 0.1 eV per atom above the lowest.", "r²SCAN can give a metal moments that are too large, or that the real one lacks, and can choose the wrong order."], "values": {"unscreened_plasma_energy_of_free_electrons_eV": 3.92, "least_unscreened_plasma_energy_over_polarisations_eV": 3.24, "polarisation_of_plasmon_and_onset": "along c", "lowest_plasmon_eV": 13.02, "interband_onset_eV": null, "reflectance_percent": {"450 nm": 55, "550 nm": 54, "633 nm": 57, "650 nm": 57}, "permittivity_at_633_nm": {"ε1": -1.1, "ε2": 24}, "dip_in_reflectance": {"wavelength_nm": 560, "reflectance_percent": 54}, "interband_ε2": {"0.5 eV": 51, "0.75 eV": 45, "1 eV": 31, "1.25 eV": 28, "1.5 eV": 27, "2 eV": 23, "3 eV": 18, "5 eV": 6.7}, "plasmonic_quality_−ε1/ε2_at_633_nm": 0.05, "colour_CIELAB": {"L*": 79, "a*": 1, "b*": 0, "C*": 1}, "sunlight_absorbed_by_an_opaque_piece_percent": 41, "daylight_through_a_10_nm_film_percent": 20, "width_of_hyperbolic_range_eV": 0.0, "absorption_of_a_small_sphere_in_water_um2_per_um3": {"400 to 700 nm": 13, "700 to 1350 nm": 4.9}, "mean_interband_ε2_from_800_to_2500_nm": 35}, "structure": {"cell": {"a": 3.581, "b": 11.029, "c": 4.151}, "sites": [["Ce", "4c", 0, 0.1361, 0.25], ["Ni", "4c", 0, 0.4233, 0.25]], "relaxed_in": "r²SCAN", "starting_structure": "a calculated one from the Materials Project"}, "ground_state": {"method": "r²SCAN", "program": "dft", "energy_above_hull_meV_per_atom": 123, "magnetic_order": "ferromagnetic"}, "notes_on_the_results": {"notes": ["The free electrons' plasma energy is 3.92 eV (4.1 along a, 3.2 along b and 4.4 along c). The plasmon is given for light polarised along c, where the crystal conducts best. That polarisation's ε₁ first rises through zero at 2.23 eV, but with an ε₂ of 19 that is too damped to count as a plasmon. The lowest zero that is sharp, or has little loss, is the plasmon at 13.02 eV.", "For light polarised along c, the ε₂ of the transitions between bands is already over 1 at 0.3 eV, the lowest energy that is looked at, so no onset is given. A clear window, in which it stays under 1 just above the plasmon, is looked for only where the plasmon lies under 5 eV.", "At 633 nm, by axis, ε is −1.5 + 28i along a, 1.4 + 21i along b and −3.0 + 22i along c. Depending on the polarisation, it reflects 60% along a, 54% along b and 58% along c, a contrast of 6 points.", "The absorption of a small sphere of it in water has no strong, clear peak between 0.5 and 5 eV, but rises to 80 μm² per μm³ by 5 eV. The sphere's plasmon needs ε₁ near −3.5 and a small ε₂.", "From 1.07 eV to 2.47 eV, ε₁ is negative for one polarisation and positive for another. But to count as hyperbolic it has to be larger in size than ε₂ in both, and no such range is 0.05 eV wide. Within that stretch it comes nearest at 1.16 eV, where ε is 3.9 + 28i along a, −3.4 + 24i along b and −3.0 + 34i along c.", "The remaining notes are on the crystal's structure and ground state.", "The crystal lies 123 meV per atom above another structure of this formula, one from Alexandria in space group Fd-3m."]}, "run_times": {"this_property": ["r²SCAN single point with independent-particle optics (4 atoms, 2,700 k-points, 59 empty bands, spin-polarised): 7.6 min on 16 vCPUs (AMD EPYC)."]}}